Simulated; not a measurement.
{"formula": "Li4Pb3O8", "space_group": "R-3m", "property": "orbital make-up of the electronic states", "method": {"name": "r²SCAN, with Löwdin's projections of the states", "program": "our DFT code", "known_error": "In our tests on 61 crystals, our DFT code and VASP agreed within 0.05 eV on a centre and 1 point on a share nine times in ten, but another choice of orbitals often changes a share by 10 to 60% of itself, and typically moves a centre by 0.1 eV, or by 0.3 for an early metal's d and 0.7 for a metal's p."}, "notes": ["Our DFT code projects the states on free atoms' orbitals, made orthogonal by Löwdin's method, and our own script averages over energy, so counts and shares are approximate.", "A shell's centre is the mean energy of the middle 80% of its filled states, over all its element's atoms, and its marks are the means around their 10% and 90% points. Its count includes its share of the bonds, so a formally empty shell has one too.", "What a shell has below the lowest energy that is counted, as in the 2s bands of N, O and F, is left out, so its count can be short.", "Energies are from the valence-band top, and states are counted down to −12 eV, or −17 for Pb 6s. A shell may have gaps between its marks, so its centre is a mean and needn't be a level. Weight in a distant band can pull a mark far out, and the centre too.", "The shares of the highest filled and the lowest empty state are means over any states that are degenerate with them. Those within 0.3 eV can differ, since a flatter band nearby can outweigh that state.", "The rest of the states lies in shells that aren't named, such as most elements' outer s, or in no orbital, as between the atoms. At the lowest empty state it is so large that the named shells are a poor description. Most metals' empty p shells aren't projected on, so their neighbours' counts and shares take in part of that weight.", "These states are calculated without spin–orbit coupling, which would split Pb 6p.", "The remaining notes are on the crystal's structure and ground state.", "The gap in r²SCAN is typically 20 to 30% too narrow, by our tests."], "structure": {"cell": {"a": 6.434, "c": 15.8}, "sites": [["Li", "3a", 0, 0, 0], ["Li", "3b", 0, 0, 0.5], ["Li", "6c", 0, 0, 0.3601], ["Pb", "9d", 0.5, 0, 0.5], ["O", "6c", 0, 0, 0.2423], ["O", "18h", 0.1629, 0.8371, 0.0928]], "relaxed_in": "r²SCAN", "starting_structure": "a calculated one from the Alexandria database"}, "values": {"filled_shells": {"Pb 6s": {"electrons_per_atom": 0.9, "centre_eV": -6.65, "lower_mark_eV": -7.0, "upper_mark_eV": -6.0}, "Pb 6p": {"electrons_per_atom": 0.9, "centre_eV": -3.06, "lower_mark_eV": -4.1, "upper_mark_eV": -1.9}, "O 2p": {"electrons_per_atom": 5.0, "centre_eV": -1.7, "lower_mark_eV": -4.5, "upper_mark_eV": -0.4}}, "shares_within_0.3_eV_of_the_valence_band_top_percent": {"O 2p": 96, "the rest": 3}, "shares_within_0.3_eV_of_the_conduction_band_bottom_percent": {"O 2p": 40, "Pb 6s": 22, "the rest": 38}, "shares_of_the_highest_filled_state_percent": {"O 2p": 96, "the rest": 4}, "shares_of_the_lowest_empty_state_percent": {"O 2p": 36, "Pb 6s": 21, "the rest": 43}}, "ground_state": {"method": "r²SCAN", "program": "our DFT code", "energy_above_hull_meV_per_atom": 45, "magnetic_order": "none"}, "run_times": {"this_property": ["Our DFT code, r²SCAN single point with density of states (15 atoms, 5×5×5 k-mesh, 11×11×11 k-mesh for the density of states): 14 s on 16 vCPUs (Intel Xeon)."]}}